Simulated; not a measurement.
{"conductor": "Cu2Al3 (D513)", "space_group": "P-3m1 (164)", "shape": "a free-standing wire along [2-1-10]", "atoms_in_the_bare_cut's_repeat": "Al7Cu5", "nominal_diameter_nm_at_r²SCAN's_lattice": 0.74, "series": ["The wires of Cu2Al3 (D513) along [2-1-10]", "Conductors' bare wires of about 0.8 nm in diameter"], "about": "The ballistic conductance counts the channels that are open along the current, with the atoms at rest. It's the most that this perfect periodic structure could pass, with ideal contacts, and isn't a resistivity: a real line conducts far less once it's longer than a mean free path, and roughness can scatter its surface's states most.", "method": "Plane-wave PAW DFT in VASP, in r²SCAN, PBEsol and RPBE, at 450 eV, with the datasets Al and Cu, about 11 Å of vacuum and no dipole correction. The structure is r²SCAN's, and in PBEsol and RPBE it's scaled evenly to that method's own bulk volume, without being relaxed again. The self-consistent run, which gives the work function, has a Gaussian smearing of 0.06 eV, and k-points that span 60 Å or more. In its fixed potential we took the bands and their slopes at 71 k-points in r²SCAN, on a mesh that is 6 times as fine near the Fermi level. Our own script then continued each level linearly across its cell of that mesh, found the chemical potential at 300 K, and averaged the number of open channels over the electrons' energies. The bulk's values are calculated likewise, along the same direction. The nominal diameter and cross-section are those of a cylinder that holds the conductor's atoms at the bulk's mean volume for an atom. The excess energy is at 0 K, over as much of the bulk crystal as its atoms make, with the rest as Cu metal. That is a lower bound, as the conductor may form a richer compound before it can stand beside that element. 1 fΩ m² is 10⁻¹⁵ Ω m², and one quantum is 77.5 µS.", "structure_found_by": "Of the round cuts of about this diameter through the crystal, we took the one that breaks the fewest bonds for its girth and keeps near the formula, by a count of bonds and not by DFT. It keeps r²SCAN's bulk lattice along its axis, in the shortest repeat. PBEsol relaxed all its atoms, both as cut and from a shaken start with no symmetry. The shaken one ended no lower, to within 5 meV, so r²SCAN then relaxed the other. Longer repeats and other packings weren't searched, so it needn't be the lowest form, and a real wire might reconstruct or break up. r²SCAN's relaxation has 0.1 eV of smearing, and k-points that span 80 Å or more. With those it also tried a start with parallel moments and one with mixed signs. No moment of 0.1 μB stayed that lowers the cell by 3 meV, so the final runs start with no spin. r²SCAN was also searched again with its final run's settings, from parallel and mixed moments, and the lowest settled state is taken if it's over 3 meV lower, in that method alone and with no further relaxation.", "tests": "Our sums gave free electrons' exact conductance within 1% in one, two and three dimensions, but they can miscount at a node or a small gap, usually upwards, unless the mesh there is very fine. Several metals' bulk conductances are within about 1% of those that a second code, our DFT code, gave by another method, and CoSi's and CuAl2's within 3%. A finer mesh moved most tested bulks' by at most about 1%. In six wires, of Cu, Ru, Mo, NiAl, CoSi and NbAs, a cutoff of 600 eV, 5 Å more vacuum or denser k-points in the self-consistent run moved r²SCAN's conductance by at most 1.3%, its excess energy by 0.2% and its work function by 0.09 eV (2%). Two other settings matter more. ", "lab_check": "The conductance hasn't been checked against measurements. The work functions missed our check, on 24 clean faces of ten elements, in films of 1.5 nm or more, against Derry, Kern and Worth's recommended values (as arXiv:1902.07811 quotes them). On average r²SCAN's were 0.28 eV (5.9%) off, PBEsol's 0.20 eV (4.2%) and RPBE's 0.41 eV (8.7%), mostly too low, where our mark was 5%. Their changes between faces were 38 to 43% off, against a mark of 35%, though about 89% had the right sign.", "doubts": ["Some of these results are doubtful; see the notes after them."], "results": {"r²SCAN": {"ballistic_conductance_along": {"[2-1-10]": {"in_quanta_of_2e2_over_h": 5.5, "per_area_of_the_cross_section_per_fOhm_m2": 1.0, "the_bulk's_per_fOhm_m2": 0.547, "over_the_bulk's": 1.83, "quanta_with_the_chemical_potential_shifted_by_eV": {"-0.2": 4.04, "-0.1": 4.12, "+0.1": 5.96, "+0.2": 5.68}, "conductivity_over_the_bulk's_if_all_states_had_one_lifetime": 1.88}}, "density_of_states_at_the_chemical_potential_per_eV_and_atom_of_the_conductor": 0.32, "the_bulk's_density_of_states": 0.19, "work_function_eV": 4.29, "excess_energy_eV_per_atom": 0.76, "excess_energy_per_nominal_surface_J_m2": 1.54}, "PBEsol": {"lengths_scaled_by": 1.0001, "ballistic_conductance_along": {"[2-1-10]": {"in_quanta_of_2e2_over_h": 5.32, "per_area_of_the_cross_section_per_fOhm_m2": 0.971, "the_bulk's_per_fOhm_m2": 0.58, "over_the_bulk's": 1.67, "quanta_with_the_chemical_potential_shifted_by_eV": {"-0.2": 4.1, "-0.1": 4.08, "+0.1": 5.93, "+0.2": 5.58}, "conductivity_over_the_bulk's_if_all_states_had_one_lifetime": 1.79}}, "density_of_states_at_the_chemical_potential_per_eV_and_atom_of_the_conductor": 0.325, "the_bulk's_density_of_states": 0.234, "work_function_eV": 4.25, "excess_energy_eV_per_atom": 0.762, "excess_energy_per_nominal_surface_J_m2": 1.55}, "RPBE": {"lengths_scaled_by": 1.0197, "ballistic_conductance_along": {"[2-1-10]": {"in_quanta_of_2e2_over_h": 5.17, "per_area_of_the_cross_section_per_fOhm_m2": 0.908, "the_bulk's_per_fOhm_m2": 0.608, "over_the_bulk's": 1.49, "quanta_with_the_chemical_potential_shifted_by_eV": {"-0.2": 4.24, "-0.1": 4.06, "+0.1": 5.92, "+0.2": 5.46}, "conductivity_over_the_bulk's_if_all_states_had_one_lifetime": 1.61}}, "density_of_states_at_the_chemical_potential_per_eV_and_atom_of_the_conductor": 0.331, "the_bulk's_density_of_states": 0.274, "work_function_eV": 4.13, "excess_energy_eV_per_atom": 0.597, "excess_energy_per_nominal_surface_J_m2": 1.17}}, "agreement_on_the_conductance_per_area": {"[2-1-10]": {"range_across_methods_as_percent_of_their_mean": 10, "it_is": "above the bulk's in every method"}}, "inside_the_wire": {"about": "In r²SCAN. The shares of the conductance along [2-1-10] weigh each state by its projections on the atoms' spheres, which favour d orbitals.", "a_bond_joins_atoms_of_the_ideal_cut_within_A": 3.0, "percent_of_the_bulk's_bonds_lost": 33, "mean_change_in_a_bond's_length_percent": 0.9, "widest_distance_across_between_nuclei_A": 6.5, "percent_of_atoms_that_lost_a_bond": 83, "percent_of_the_conductance_on_those": 85}, "structure_in_r²SCAN": {"repeat_A": [[4.0963, 0.0, 0.0]], "currents'_directions": {"[2-1-10]": [1.0, 0.0, 0.0]}, "atoms_A": [["Cu", 2.048, 5.091, 8.43], ["Al", 0.0, 3.941, 9.008], ["Cu", 0.0, 5.831, 6.996], ["Al", 0.0, 6.453, 9.741], ["Al", 2.048, 4.933, 5.92], ["Cu", 2.048, 2.752, 7.351], ["Al", 2.048, 2.335, 9.793], ["Al", 2.048, 7.299, 7.432], ["Al", 2.048, 4.817, 10.886], ["Cu", 0.0, 1.74, 8.307], ["Cu", 0.0, 8.228, 8.149], ["Al", 0.0, 3.279, 6.194]]}, "notes_on_the_results": {"doubts": ["An atom moved by 1.7 Å from the ideal cut, so this has partly rebuilt itself, and may no longer have the named faces or the crystal's packing.", "In r²SCAN, PBEsol and RPBE the chemical potential is over 0.05 eV from the self-consistent run's Fermi level, so that run's k-points or smearing may be too coarse, and the work function may be as far off."]}, "run_times": ["r²SCAN relaxation of a bulk crystal, in VASP, 3 runs (1 to 5 atoms): 18 to 263 s each on 16 vCPUs (AMD EPYC).", "r²SCAN bands of a bulk crystal, in VASP (5 atoms): 396 s on 32 vCPUs (AMD EPYC).", "PBEsol relaxation of a bulk crystal, in VASP, 4 runs (1 to 5 atoms): 5 to 96 s each on 16 vCPUs (AMD EPYC).", "PBEsol bands of a bulk crystal, in VASP (5 atoms): 164 s on 32 vCPUs (AMD EPYC).", "RPBE relaxation of a bulk crystal, in VASP, 4 runs (1 to 5 atoms): 6 to 106 s each on 16 vCPUs (AMD EPYC, Intel Xeon).", "RPBE bands of a bulk crystal, in VASP (5 atoms): 156 s on 32 vCPUs (AMD EPYC).", "PBEsol relaxation of a wire, in VASP, which ended unfinished, 2 runs (12 atoms): 368 to 426 s each on 32 vCPUs (AMD EPYC).", "PBEsol relaxation of a wire, in VASP, 2 runs (12 atoms): 65 to 123 s each on 32 vCPUs (AMD EPYC, Intel Xeon).", "r²SCAN relaxation of a wire, in VASP (12 atoms): 274 s on 32 vCPUs (AMD EPYC).", "r²SCAN single point of a wire, in VASP, 4 runs (12 atoms): 234 to 560 s each on 32 vCPUs (AMD EPYC, Intel Xeon).", "r²SCAN bands of a wire, in VASP (12 atoms): 616 s on 32 vCPUs (AMD EPYC).", "r²SCAN single point of a bulk crystal, in VASP, 2 runs (1 to 5 atoms): 20 to 474 s each on 16 vCPUs (AMD EPYC).", "PBEsol bands of a wire, in VASP (12 atoms): 228 s on 32 vCPUs (AMD EPYC).", "PBEsol single point of a bulk crystal, in VASP, 2 runs (1 to 5 atoms): 9 to 160 s each on 16 vCPUs (AMD EPYC, Intel Xeon).", "RPBE bands of a wire, in VASP (12 atoms): 512 s on 32 vCPUs (AMD EPYC).", "RPBE single point of a bulk crystal, in VASP, 2 runs (1 to 5 atoms): 11 to 178 s each on 16 vCPUs (Intel Xeon)."]}